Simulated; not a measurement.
{"formula": "Ca6Pd3Pt", "space_group": "P2_1/m", "property": "plasma frequency and Fermi velocity", "method": {"name": "r²SCAN", "program": "The DFT code and BoltzTraP2 26.3.1", "known_error": "In our tests on 28 metals, its plasma frequencies missed the measured ones by 13% in the median and were mostly too high, most of all in the magnets Fe and FeSn, at 1.7 and 2.6 times the measured."}, "notes": ["BoltzTraP2 interpolated the bands from 2220 irreducible k-points. The sums over the Fermi surface are at 300 K, without spin–orbit coupling. The plasma frequency is Drude's, unscreened. All electrons are taken to have one mean free path λ, which isn't calculated. Correlations that make electrons heavier are left out."], "values": {"plasma_frequency_eV": 2.4, "rms_fermi_velocity_1e5_m_per_s": 3.84, "resistivity_times_mean_free_path_1e-16_ohm_m2": 35.2, "lowest_plasma_frequency_eV": 1.98, "highest_plasma_frequency_eV": 2.59, "resistivity_times_mean_free_path_along_best_axis_1e-16_ohm_m2": 29.4, "resistivity_times_mean_free_path_along_worst_axis_1e-16_ohm_m2": 50.8}, "structure": {"cell": {"a": 10.666, "b": 4.227, "c": 12.604, "beta": 110.46}, "sites": [["Ca", "2e", 0.0221, 0.25, 0.3906], ["Ca", "2e", 0.0758, 0.25, 0.9105], ["Ca", "2e", 0.3988, 0.25, 0.5699], ["Ca", "2e", 0.6506, 0.25, 0.2011], ["Ca", "2e", 0.6523, 0.25, 0.8936], ["Ca", "2e", 0.751, 0.25, 0.6733], ["Pd", "2e", 0.144, 0.25, 0.1632], ["Pd", "2e", 0.4058, 0.25, 0.9686], ["Pd", "2e", 0.7996, 0.25, 0.4643], ["Pt", "2e", 0.4206, 0.25, 0.2951]], "relaxed_in": "r²SCAN", "starting_structure": "a calculated one from the Alexandria database"}, "ground_state": {"method": "r²SCAN", "program": "dft", "energy_above_hull_meV_per_atom": 77, "magnetic_order": "none"}, "notes_on_the_results": {"notes": ["The plasma frequency is 2.59 eV at 4° from a, 2.58 along b and 1.98 at 4° from the normal to the ab plane, with a root mean square of 2.40. On their own k-mesh, these sums have 0.40 states per eV and atom at the Fermi level.", "The resistivity times λ is 29.4 × 10⁻¹⁶ Ω m² along b, 31.8 at 7° from a and 50.8 at 7° from the normal to the ab plane, with a harmonic mean of 35.2."]}, "run_times": {"this_property": ["r²SCAN single point with band energies, 13 runs (20 atoms, 84 k-points): from 42 s (bands at 46 k-points) to 2.9 min (bands at 320 k-points) on 16 vCPUs, summing to 20 min.", "BoltzTraP2, band interpolation and Boltzmann transport, 5 runs (20 atoms, 9 bands): from 2 s (46 irreducible k-points) to 35 s (2,220 irreducible k-points) on 4 vCPUs (AMD EPYC), summing to 46 s.", "Together these used 5.3 vCPU-hours."]}}